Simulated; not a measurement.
{"material": "amorphous Ta₀.₆Ti₀.₄O₂.₃ on 4H-SiC", "family": "amorphous insulators on GaN and silicon carbide", "design": {"channel": "4H-SiC", "host": "Ta", "guest": "Ti", "share": 0.4, "nitrogen": 0}, "what": "one periodic stack of amorphous Ta₀.₆Ti₀.₄O₂.₃ and 4H-SiC(0001), with two interfaces", "formula": "Ta18Ti12C120H24O81Si120", "method": "Quenched from the melt with the learned potential PET-MAD, and partly relaxed in r²SCAN with the channel's inner planes held. The barriers use this stack's line-up, HSE06 edges for the channel, and dielectric-dependent PBE0 edges for the vibrating glass. The channel is two mirrored halves, whose backs are capped with hydrogen and face each other across a gap.", "check_against_measurements": {"summary": "Barriers for holes were compared with 18 photoemission values from three groups, mostly of simple oxides on GaN. A change of insulator within one group's values was 0.63 eV off, against 1.03 eV for predicting no change, but among the metal oxides alone it was hardly better than predicting no change. Barriers for electrons failed the same check (1.6 eV off, no better than no change), and oxynitrides, the interface's own dipole and the other properties are unchecked.", "properties": {"barrier for holes": {"bar": "missed, with an error in a change of 0.63 eV, where 0.5 was allowed and predicting no change gives 1.03", "least_change_taken_as_resolved": "0.65 eV"}}, "failed": {"barrier for electrons": "an error in a change of 1.63 eV, against a bar of 0.50 and 1.60 for predicting no change"}}, "caveats": ["The hybrid's gaps of these glasses can miss those of real films by about 2 eV either way. Silica's is 9.9 eV against a measured 8.9 (Afanas'ev and Stesmans, 2000), and MgO's barriers on GaN are 2.3 eV for holes and 0.1 for electrons, against a measured 1.2 and 2.8 (Supardan and colleagues, 2019)."], "caution": "Some of these results are doubtful; see the notes after them.", "quench_ps": 13.8, "barriers_ev": {"electrons": 0.101, "holes": 2.064}, "r2scan_gap_at_one_k_point_ev": 1.138, "largest_force_left_ev_angstrom": 0.1, "structure_from_learned_potential": {"lattice_angstrom": [[9.228, 5.328, 0.0], [-9.228, 5.328, 0.0], [0.0, 0.0, 45.881]], "sites_fractional": [["Si", 0.9983, 0.5021, 0.5976], ["Si", 0.1635, 0.8311, 0.5987], ["Si", 0.9978, 0.0025, 0.5966], ["Si", 0.1638, 0.3342, 0.5964], ["Si", 0.3313, 0.668, 0.598], ["Si", 0.3287, 0.1709, 0.5987], ["Si", 0.5005, 0.5022, 0.5992], ["Si", 0.6668, 0.8371, 0.5983], ["Si", 0.4998, 0.0005, 0.5994], ["Si", 0.6653, 0.3337, 0.5981], ["Si", 0.829, 0.6653, 0.5987], ["Si", 0.8307, 0.1654, 0.5979], ["C", 0.1657, 0.6669, 0.5834], ["C", 0.3319, 0.0016, 0.5861], ["C", 0.1645, 0.168, 0.5825], ["C", 0.3342, 0.5022, 0.5849], ["C", 0.4979, 0.8339, 0.5845], ["C", 0.4992, 0.3352, 0.5847], ["C", 0.665, 0.6685, 0.5846], ["C", 0.8314, 0.0009, 0.5831], ["C", 0.6643, 0.1673, 0.5845], ["C", 0.8312, 0.5003, 0.5842], ["C", 0.9972, 0.8324, 0.585], ["C", 0.9964, 0.3343, 0.5841], ["Si", 0.1667, 0.6668, 0.5426], ["Si", 0.3332, 0.0003, 0.5436], ["Si", 0.1664, 0.1668, 0.5422], ["Si", 0.3341, 0.5007, 0.5429], ["Si", 0.4995, 0.8335, 0.543], ["Si", 0.4998, 0.3337, 0.5431], ["Si", 0.6663, 0.667, 0.5431], ["Si", 0.8329, 0.0002, 0.5424], ["Si", 0.666, 0.1667, 0.543], ["Si", 0.8329, 0.5, 0.5428], ["Si", 0.9993, 0.8328, 0.5431], ["Si", 0.999, 0.3332, 0.5427], ["C", 0.1667, 0.5, 0.5288], ["C", 0.3333, 0.8333, 0.5288], ["C", 0.1667, 1.0, 0.5288], ["C", 0.3333, 0.3333, 0.5288], ["C", 0.5, 0.6667, 0.5288], ["C", 0.5, 0.1667, 0.5288], ["C", 0.6667, 0.5, 0.5288], ["C", 0.8333, 0.8333, 0.5288], ["C", 0.6667, 1.0, 0.5288], ["C", 0.8333, 0.3333, 0.5288], ["C", 0.0, 0.6667, 0.5288], ["C", 0.0, 0.1667, 0.5288], ["Si", 0.1667, 0.5, 0.4875], ["Si", 0.3333, 0.8333, 0.4875], ["Si", 0.1667, 1.0, 0.4875], ["Si", 0.3333, 0.3333, 0.4875], ["Si", 0.5, 0.6667, 0.4875], ["Si", 0.5, 0.1667, 0.4875], ["Si", 0.6667, 0.5, 0.4875], ["Si", 0.8333, 0.8333, 0.4875], ["Si", 0.6667, 1.0, 0.4875], ["Si", 0.8333, 0.3333, 0.4875], ["Si", 0.0, 0.6667, 0.4875], ["Si", 0.0, 0.1667, 0.4875], ["C", 0.1667, 0.6667, 0.4738], ["C", 0.3333, 0.0, 0.4738], ["C", 0.1667, 0.1667, 0.4738], ["C", 0.3333, 0.5, 0.4738], ["C", 0.5, 0.8333, 0.4738], ["C", 0.5, 0.3333, 0.4738], ["C", 0.6667, 0.6667, 0.4738], ["C", 0.8333, 0.0, 0.4738], ["C", 0.6667, 0.1667, 0.4738], ["C", 0.8333, 0.5, 0.4738], ["C", 0.0, 0.8333, 0.4738], ["C", 0.0, 0.3333, 0.4738], ["Si", 0.1667, 0.6667, 0.4326], ["Si", 0.3333, 0.0, 0.4326], ["Si", 0.1667, 0.1667, 0.4326], ["Si", 0.3333, 0.5, 0.4326], ["Si", 0.5, 0.8333, 0.4326], ["Si", 0.5, 0.3333, 0.4326], ["Si", 0.6667, 0.6667, 0.4326], ["Si", 0.8333, 0.0, 0.4326], ["Si", 0.6667, 0.1667, 0.4326], ["Si", 0.8333, 0.5, 0.4326], ["Si", 0.0, 0.8333, 0.4326], ["Si", 0.0, 0.3333, 0.4326], ["C", 1.0, 0.5, 0.4191], ["C", 0.1667, 0.8333, 0.4191], ["C", 0.0, 0.0, 0.4191], ["C", 0.1667, 0.3333, 0.4191], ["C", 0.3333, 0.6667, 0.4191], ["C", 0.3333, 0.1667, 0.4191], ["C", 0.5, 0.5, 0.4191], ["C", 0.6667, 0.8333, 0.4191], ["C", 0.5, 1.0, 0.4191], ["C", 0.6667, 0.3333, 0.4191], ["C", 0.8333, 0.6667, 0.4191], ["C", 0.8333, 0.1667, 0.4191], ["Si", 1.0, 0.5, 0.3778], ["Si", 0.1667, 0.8333, 0.3778], ["Si", 0.0, 0.0, 0.3778], ["Si", 0.1667, 0.3333, 0.3778], ["Si", 0.3333, 0.6667, 0.3778], ["Si", 0.3333, 0.1667, 0.3778], ["Si", 0.5, 0.5, 0.3778], ["Si", 0.6667, 0.8333, 0.3778], ["Si", 0.5, 1.0, 0.3778], ["Si", 0.6667, 0.3333, 0.3778], ["Si", 0.8333, 0.6667, 0.3778], ["Si", 0.8333, 0.1667, 0.3778], ["C", 0.1667, 0.6667, 0.364], ["C", 0.3333, 0.0, 0.364], ["C", 0.1667, 0.1667, 0.364], ["C", 0.3333, 0.5, 0.364], ["C", 0.5, 0.8333, 0.364], ["C", 0.5, 0.3333, 0.364], ["C", 0.6667, 0.6667, 0.364], ["C", 0.8333, 0.0, 0.364], ["C", 0.6667, 0.1667, 0.364], ["C", 0.8333, 0.5, 0.364], ["C", 0.0, 0.8333, 0.364], ["C", 0.0, 0.3333, 0.364], ["H", 0.1667, 0.6667, 0.3407], ["H", 0.3333, 0.0, 0.3407], ["H", 0.1667, 0.1667, 0.3407], ["H", 0.3333, 0.5, 0.3407], ["H", 0.5, 0.8333, 0.3407], ["H", 0.5, 0.3333, 0.3407], ["H", 0.6667, 0.6667, 0.3407], ["H", 0.8333, 0.0, 0.3407], ["H", 0.6667, 0.1667, 0.3407], ["H", 0.8333, 0.5, 0.3407], ["H", 0.0, 0.8333, 0.3407], ["H", 0.0, 0.3333, 0.3407], ["Si", 0.0042, 0.5, 0.0013], ["Si", 0.1651, 0.8333, 0.0014], ["Si", 0.0005, 0.001, 0.9988], ["Si", 0.1673, 0.3324, 0.9995], ["Si", 0.3359, 0.6702, 0.0008], ["Si", 0.3328, 0.1695, 0.9996], ["Si", 0.5049, 0.5045, 0.0007], ["Si", 0.6738, 0.8388, 0.9982], ["Si", 0.5032, 0.0059, 0.9997], ["Si", 0.6701, 0.3336, 0.9999], ["Si", 0.8354, 0.6706, 0.0005], ["Si", 0.8375, 0.1704, 0.0001], ["C", 0.1693, 0.6682, 0.0144], ["C", 0.3342, 0.0021, 0.0132], ["C", 0.166, 0.1667, 0.0136], ["C", 0.3346, 0.501, 0.013], ["C", 0.5046, 0.837, 0.0124], ["C", 0.5023, 0.3353, 0.0132], ["C", 0.6697, 0.6717, 0.014], ["C", 0.8359, 0.0031, 0.013], ["C", 0.6705, 0.1686, 0.0143], ["C", 0.8364, 0.503, 0.0131], ["C", 0.0002, 0.8363, 0.0144], ["C", 0.0028, 0.3338, 0.0145], ["Si", 0.1671, 0.6668, 0.0553], ["Si", 0.3335, 0.0007, 0.0546], ["Si", 0.1661, 0.1663, 0.0546], ["Si", 0.3332, 0.4998, 0.0546], ["Si", 0.5014, 0.8342, 0.0543], ["Si", 0.5003, 0.3335, 0.0546], ["Si", 0.6674, 0.6681, 0.0549], ["Si", 0.8337, 0.0003, 0.0545], ["Si", 0.6675, 0.1669, 0.0549], ["Si", 0.8337, 0.5005, 0.0547], ["Si", 0.9998, 0.8342, 0.0551], ["Si", 0.0003, 0.3329, 0.0551], ["C", 0.1667, 0.5, 0.0685], ["C", 0.3333, 0.8333, 0.0685], ["C", 0.1667, 1.0, 0.0685], ["C", 0.3333, 0.3333, 0.0685], ["C", 0.5, 0.6667, 0.0685], ["C", 0.5, 0.1667, 0.0685], ["C", 0.6667, 0.5, 0.0685], ["C", 0.8333, 0.8333, 0.0685], ["C", 0.6667, 1.0, 0.0685], ["C", 0.8333, 0.3333, 0.0685], ["C", 0.0, 0.6667, 0.0685], ["C", 0.0, 0.1667, 0.0685], ["Si", 0.1667, 0.5, 0.1098], ["Si", 0.3333, 0.8333, 0.1098], ["Si", 0.1667, 1.0, 0.1098], ["Si", 0.3333, 0.3333, 0.1098], ["Si", 0.5, 0.6667, 0.1098], ["Si", 0.5, 0.1667, 0.1098], ["Si", 0.6667, 0.5, 0.1098], ["Si", 0.8333, 0.8333, 0.1098], ["Si", 0.6667, 1.0, 0.1098], ["Si", 0.8333, 0.3333, 0.1098], ["Si", 0.0, 0.6667, 0.1098], ["Si", 0.0, 0.1667, 0.1098], ["C", 0.1667, 0.6667, 0.1235], ["C", 0.3333, 0.0, 0.1235], ["C", 0.1667, 0.1667, 0.1235], ["C", 0.3333, 0.5, 0.1235], ["C", 0.5, 0.8333, 0.1235], ["C", 0.5, 0.3333, 0.1235], ["C", 0.6667, 0.6667, 0.1235], ["C", 0.8333, 0.0, 0.1235], ["C", 0.6667, 0.1667, 0.1235], ["C", 0.8333, 0.5, 0.1235], ["C", 0.0, 0.8333, 0.1235], ["C", 0.0, 0.3333, 0.1235], ["Si", 0.1667, 0.6667, 0.1646], ["Si", 0.3333, 0.0, 0.1646], ["Si", 0.1667, 0.1667, 0.1646], ["Si", 0.3333, 0.5, 0.1646], ["Si", 0.5, 0.8333, 0.1646], ["Si", 0.5, 0.3333, 0.1646], ["Si", 0.6667, 0.6667, 0.1646], ["Si", 0.8333, 0.0, 0.1646], ["Si", 0.6667, 0.1667, 0.1646], ["Si", 0.8333, 0.5, 0.1646], ["Si", 0.0, 0.8333, 0.1646], ["Si", 0.0, 0.3333, 0.1646], ["C", 1.0, 0.5, 0.1782], ["C", 0.1667, 0.8333, 0.1782], ["C", 0.0, 0.0, 0.1782], ["C", 0.1667, 0.3333, 0.1782], ["C", 0.3333, 0.6667, 0.1782], ["C", 0.3333, 0.1667, 0.1782], ["C", 0.5, 0.5, 0.1782], ["C", 0.6667, 0.8333, 0.1782], ["C", 0.5, 1.0, 0.1782], ["C", 0.6667, 0.3333, 0.1782], ["C", 0.8333, 0.6667, 0.1782], ["C", 0.8333, 0.1667, 0.1782], ["Si", 1.0, 0.5, 0.2195], ["Si", 0.1667, 0.8333, 0.2195], ["Si", 0.0, 0.0, 0.2195], ["Si", 0.1667, 0.3333, 0.2195], ["Si", 0.3333, 0.6667, 0.2195], ["Si", 0.3333, 0.1667, 0.2195], ["Si", 0.5, 0.5, 0.2195], ["Si", 0.6667, 0.8333, 0.2195], ["Si", 0.5, 1.0, 0.2195], ["Si", 0.6667, 0.3333, 0.2195], ["Si", 0.8333, 0.6667, 0.2195], ["Si", 0.8333, 0.1667, 0.2195], ["C", 0.1667, 0.6667, 0.2333], ["C", 0.3333, 0.0, 0.2333], ["C", 0.1667, 0.1667, 0.2333], ["C", 0.3333, 0.5, 0.2333], ["C", 0.5, 0.8333, 0.2333], ["C", 0.5, 0.3333, 0.2333], ["C", 0.6667, 0.6667, 0.2333], ["C", 0.8333, 0.0, 0.2333], ["C", 0.6667, 0.1667, 0.2333], ["C", 0.8333, 0.5, 0.2333], ["C", 0.0, 0.8333, 0.2333], ["C", 0.0, 0.3333, 0.2333], ["H", 0.1667, 0.6667, 0.2566], ["H", 0.3333, 0.0, 0.2566], ["H", 0.1667, 0.1667, 0.2566], ["H", 0.3333, 0.5, 0.2566], ["H", 0.5, 0.8333, 0.2566], ["H", 0.5, 0.3333, 0.2566], ["H", 0.6667, 0.6667, 0.2566], ["H", 0.8333, 0.0, 0.2566], ["H", 0.6667, 0.1667, 0.2566], ["H", 0.8333, 0.5, 0.2566], ["H", 0.0, 0.8333, 0.2566], ["H", 0.0, 0.3333, 0.2566], ["O", 0.6627, 0.5963, 0.8105], ["O", 0.0509, 0.9147, 0.8702], ["O", 0.1784, 0.4968, 0.9163], ["O", 0.4327, 0.0683, 0.7086], ["Ti", 0.6275, 0.1703, 0.9383], ["O", 0.8345, 0.6834, 0.9646], ["Ta", 0.6202, 0.1489, 0.722], ["Ti", 0.4969, 0.566, 0.8349], ["O", 0.6705, 0.8553, 0.6336], ["O", 0.0242, 0.8586, 0.724], ["O", 0.1951, 0.7583, 0.8539], ["Ta", 0.5903, 0.7891, 0.7264], ["O", 0.0066, 0.5171, 0.6336], ["O", 0.6118, 0.8117, 0.8098], ["O", 0.6837, 0.3553, 0.8742], ["O", 0.8, 0.6392, 0.7567], ["Ta", 0.2733, 0.5363, 0.7723], ["O", 0.157, 0.9815, 0.9212], ["O", 0.9534, 0.2865, 0.7336], ["Ti", 0.9208, 0.3872, 0.7609], ["O", 0.3268, 0.2611, 0.9052], ["Ta", 0.846, 0.8089, 0.8678], ["O", 0.5283, 0.3712, 0.6923], ["O", 0.1393, 0.8134, 0.9665], ["O", 0.8622, 0.3613, 0.9166], ["O", 0.8515, 0.8914, 0.8299], ["Ta", 0.823, 0.9958, 0.9266], ["O", 0.259, 0.1442, 0.7304], ["O", 0.703, 0.1418, 0.6884], ["O", 0.85, 0.1787, 0.9637], ["Ta", 0.1644, 0.6553, 0.6571], ["O", 0.6798, 0.0369, 0.9207], ["O", 0.9777, 0.827, 0.7911], ["O", 0.2592, 0.3333, 0.6863], ["Ti", 0.089, 0.3392, 0.7028], ["O", 0.8077, 0.6423, 0.6344], ["O", 0.5179, 0.3901, 0.7494], ["O", 0.7359, 0.3502, 0.7337], ["O", 0.6956, 0.8461, 0.9619], ["Ta", 0.3723, 0.3342, 0.7208], ["O", 0.1578, 0.8079, 0.6341], ["O", 0.5951, 0.9798, 0.7432], ["O", 0.3208, 0.1788, 0.9644], ["O", 0.4046, 0.7207, 0.7465], ["O", 0.7845, 0.5713, 0.6912], ["Ta", 0.1953, 0.8766, 0.8844], ["Ta", 0.0167, 0.7556, 0.7567], ["O", 0.7784, 0.3173, 0.7899], ["Ta", 0.1427, 0.1739, 0.6557], ["O", 0.7196, 0.112, 0.8289], ["Ta", 0.0099, 0.3526, 0.937], ["Ti", 0.6528, 0.6472, 0.9383], ["O", 0.4531, 0.9511, 0.8078], ["O", 0.9961, 0.1764, 0.6815], ["O", 0.1584, 0.324, 0.9637], ["O", 0.0191, 0.6999, 0.9116], ["Ti", 0.2074, 0.1703, 0.9333], ["O", 0.5103, 0.0241, 0.9646], ["Ta", 0.601, 0.1687, 0.8052], ["Ta", 0.4768, 0.2595, 0.8744], ["O", 0.0824, 0.4169, 0.784], ["Ti", 0.3446, 0.7672, 0.8325], ["O", 0.5123, 0.2264, 0.8321], ["Ta", 0.2222, 0.9579, 0.7076], ["Ta", 0.6597, 0.4873, 0.6578], ["O", 0.1701, 0.0318, 0.6778], ["Ti", 0.4089, 0.8971, 0.7679], ["O", 0.2562, 0.4194, 0.7373], ["O", 0.0035, 0.019, 0.632], ["O", 0.8326, 0.8164, 0.9161], ["O", 0.5179, 0.9986, 0.6353], ["O", 0.0198, 0.5823, 0.7527], ["O", 0.3849, 0.5031, 0.7968], ["O", 0.8152, 0.1497, 0.6334], ["O", 0.6676, 0.3452, 0.6349], ["O", 0.2113, 0.7904, 0.6897], ["O", 0.8048, 0.9735, 0.881], ["Ti", 0.0111, 0.8126, 0.94], ["O", 0.5226, 0.1948, 0.9131], ["O", 0.3435, 0.0529, 0.8719], ["O", 0.3166, 0.8221, 0.9105], ["O", 0.4998, 0.8827, 0.8598], ["O", 0.5737, 0.6104, 0.7194], ["O", 0.7333, 0.8423, 0.7566], ["O", 0.6227, 0.8708, 0.6902], ["O", 0.114, 0.5031, 0.6859], ["Ti", 0.814, 0.5008, 0.8958], ["O", 0.6334, 0.7118, 0.8613], ["O", 0.6873, 0.5233, 0.9178], ["O", 0.284, 0.7088, 0.7926], ["O", 0.0055, 0.1726, 0.9202], ["O", 0.3115, 0.1857, 0.6335], ["O", 0.0155, 0.4833, 0.9661], ["O", 0.6745, 0.3211, 0.965], ["O", 0.1581, 0.3289, 0.6316], ["O", 0.8473, 0.6345, 0.8672], ["O", 0.5064, 0.1175, 0.768], ["Ta", 0.6761, 0.932, 0.844], ["O", 0.3177, 0.6668, 0.6348], ["O", 0.3356, 0.679, 0.9649], ["Ti", 0.6857, 0.5045, 0.7267], ["Ti", 0.6705, 0.0039, 0.6552], ["O", 0.3535, 0.6125, 0.8445], ["O", 0.9953, 0.9937, 0.9626], ["O", 0.4542, 0.4133, 0.8583], ["O", 0.5165, 0.5056, 0.6355], ["Ta", 0.7698, 0.7697, 0.7919], ["Ta", 0.3428, 0.6765, 0.9246], ["O", 0.5243, 0.528, 0.9654], ["O", 0.5173, 0.6826, 0.918], ["O", 0.2379, 0.8771, 0.7532]]}, "structure_after_r2scan": {"lattice_angstrom": [[9.228, 5.328, 0.0], [-9.228, 5.328, 0.0], [0.0, 0.0, 45.881]], "sites_fractional": [["Si", 0.9981, 0.5006, 0.5971], ["Si", 0.1633, 0.8294, 0.5982], ["Si", 0.9976, 0.0011, 0.5962], ["Si", 0.1634, 0.3319, 0.5961], ["Si", 0.3307, 0.6662, 0.5974], ["Si", 0.3284, 0.1688, 0.598], ["Si", 0.4997, 0.5002, 0.5984], ["Si", 0.6662, 0.8348, 0.5975], ["Si", 0.4997, 0.9986, 0.5988], ["Si", 0.6648, 0.3323, 0.5974], ["Si", 0.8285, 0.6637, 0.5981], ["Si", 0.8299, 0.1632, 0.5975], ["C", 0.1653, 0.6656, 0.583], ["C", 0.3318, 1.0, 0.5859], ["C", 0.1643, 0.1663, 0.5821], ["C", 0.3333, 0.5004, 0.5846], ["C", 0.4975, 0.8322, 0.5841], ["C", 0.4986, 0.3333, 0.5843], ["C", 0.6646, 0.6669, 0.5842], ["C", 0.8313, 0.9993, 0.5829], ["C", 0.664, 0.166, 0.5843], ["C", 0.8312, 0.499, 0.5839], ["C", 0.997, 0.8312, 0.5849], ["C", 0.9961, 0.3326, 0.5841], ["Si", 0.1666, 0.6665, 0.5424], ["Si", 0.3332, 0.9999, 0.5434], ["Si", 0.1663, 0.1665, 0.542], ["Si", 0.3339, 0.5003, 0.5428], ["Si", 0.4993, 0.8331, 0.5428], ["Si", 0.4996, 0.3333, 0.5429], ["Si", 0.6663, 0.6667, 0.5429], ["Si", 0.833, 0.9999, 0.5423], ["Si", 0.6659, 0.1665, 0.5428], ["Si", 0.8329, 0.4997, 0.5426], ["Si", 0.9992, 0.8325, 0.543], ["Si", 0.9988, 0.3328, 0.5426], ["C", 0.1667, 0.5, 0.5288], ["C", 0.3333, 0.8333, 0.5288], ["C", 0.1667, 1.0, 0.5288], ["C", 0.3333, 0.3333, 0.5288], ["C", 0.5, 0.6667, 0.5288], ["C", 0.5, 0.1667, 0.5288], ["C", 0.6667, 0.5, 0.5288], ["C", 0.8333, 0.8333, 0.5288], ["C", 0.6667, 1.0, 0.5288], ["C", 0.8333, 0.3333, 0.5288], ["C", 0.0, 0.6667, 0.5288], ["C", 0.0, 0.1667, 0.5288], ["Si", 0.1667, 0.5, 0.4875], ["Si", 0.3333, 0.8333, 0.4875], ["Si", 0.1667, 1.0, 0.4875], ["Si", 0.3333, 0.3333, 0.4875], ["Si", 0.5, 0.6667, 0.4875], ["Si", 0.5, 0.1667, 0.4875], ["Si", 0.6667, 0.5, 0.4875], ["Si", 0.8333, 0.8333, 0.4875], ["Si", 0.6667, 1.0, 0.4875], ["Si", 0.8333, 0.3333, 0.4875], ["Si", 0.0, 0.6667, 0.4875], ["Si", 0.0, 0.1667, 0.4875], ["C", 0.1667, 0.6667, 0.4738], ["C", 0.3333, 0.0, 0.4738], ["C", 0.1667, 0.1667, 0.4738], ["C", 0.3333, 0.5, 0.4738], ["C", 0.5, 0.8333, 0.4738], ["C", 0.5, 0.3333, 0.4738], ["C", 0.6667, 0.6667, 0.4738], ["C", 0.8333, 0.0, 0.4738], ["C", 0.6667, 0.1667, 0.4738], ["C", 0.8333, 0.5, 0.4738], ["C", 0.0, 0.8333, 0.4738], ["C", 0.0, 0.3333, 0.4738], ["Si", 0.1667, 0.6667, 0.4326], ["Si", 0.3333, 0.0, 0.4326], ["Si", 0.1667, 0.1667, 0.4326], ["Si", 0.3333, 0.5, 0.4326], ["Si", 0.5, 0.8333, 0.4326], ["Si", 0.5, 0.3333, 0.4326], ["Si", 0.6667, 0.6667, 0.4326], ["Si", 0.8333, 0.0, 0.4326], ["Si", 0.6667, 0.1667, 0.4326], ["Si", 0.8333, 0.5, 0.4326], ["Si", 0.0, 0.8333, 0.4326], ["Si", 0.0, 0.3333, 0.4326], ["C", 1.0, 0.5, 0.4191], ["C", 0.1667, 0.8333, 0.4191], ["C", 0.0, 0.0, 0.4191], ["C", 0.1667, 0.3333, 0.4191], ["C", 0.3333, 0.6667, 0.4191], ["C", 0.3333, 0.1667, 0.4191], ["C", 0.5, 0.5, 0.4191], ["C", 0.6667, 0.8333, 0.4191], ["C", 0.5, 1.0, 0.4191], ["C", 0.6667, 0.3333, 0.4191], ["C", 0.8333, 0.6667, 0.4191], ["C", 0.8333, 0.1667, 0.4191], ["Si", 1.0, 0.5, 0.3778], ["Si", 0.1667, 0.8333, 0.3778], ["Si", 0.0, 0.0, 0.3778], ["Si", 0.1667, 0.3333, 0.3778], ["Si", 0.3333, 0.6667, 0.3778], ["Si", 0.3333, 0.1667, 0.3778], ["Si", 0.5, 0.5, 0.3778], ["Si", 0.6667, 0.8333, 0.3778], ["Si", 0.5, 1.0, 0.3778], ["Si", 0.6667, 0.3333, 0.3778], ["Si", 0.8333, 0.6667, 0.3778], ["Si", 0.8333, 0.1667, 0.3778], ["C", 0.1667, 0.6667, 0.364], ["C", 0.3333, 0.0, 0.364], ["C", 0.1667, 0.1667, 0.364], ["C", 0.3333, 0.5, 0.364], ["C", 0.5, 0.8333, 0.364], ["C", 0.5, 0.3333, 0.364], ["C", 0.6667, 0.6667, 0.364], ["C", 0.8333, 0.0, 0.364], ["C", 0.6667, 0.1667, 0.364], ["C", 0.8333, 0.5, 0.364], ["C", 0.0, 0.8333, 0.364], ["C", 0.0, 0.3333, 0.364], ["H", 0.1667, 0.6667, 0.3407], ["H", 0.3333, 0.0, 0.3407], ["H", 0.1667, 0.1667, 0.3407], ["H", 0.3333, 0.5, 0.3407], ["H", 0.5, 0.8333, 0.3407], ["H", 0.5, 0.3333, 0.3407], ["H", 0.6667, 0.6667, 0.3407], ["H", 0.8333, 0.0, 0.3407], ["H", 0.6667, 0.1667, 0.3407], ["H", 0.8333, 0.5, 0.3407], ["H", 0.0, 0.8333, 0.3407], ["H", 0.0, 0.3333, 0.3407], ["Si", 0.0039, 0.4981, 0.0008], ["Si", 0.1652, 0.8314, 0.0011], ["Si", 0.0004, 0.9992, 0.9988], ["Si", 0.1677, 0.3305, 0.9993], ["Si", 0.3356, 0.6682, 0.0007], ["Si", 0.3327, 0.1672, 0.9994], ["Si", 0.5042, 0.5021, 0.0004], ["Si", 0.6729, 0.8367, 0.9983], ["Si", 0.5018, 0.0026, 0.9996], ["Si", 0.6696, 0.3314, 0.9994], ["Si", 0.8346, 0.6679, 0.0003], ["Si", 0.837, 0.1683, 0.9998], ["C", 0.1688, 0.6664, 0.014], ["C", 0.3337, 0.0002, 0.013], ["C", 0.1663, 0.1652, 0.0134], ["C", 0.3346, 0.4995, 0.0127], ["C", 0.5041, 0.835, 0.0123], ["C", 0.5022, 0.3334, 0.0128], ["C", 0.6691, 0.6695, 0.0136], ["C", 0.8357, 0.0014, 0.0128], ["C", 0.6697, 0.1664, 0.0138], ["C", 0.8361, 0.5007, 0.0127], ["C", 0.9999, 0.8341, 0.014], ["C", 0.0026, 0.3321, 0.0141], ["Si", 0.1669, 0.6664, 0.0551], ["Si", 0.3333, 0.0003, 0.0546], ["Si", 0.1661, 0.166, 0.0546], ["Si", 0.3332, 0.4994, 0.0546], ["Si", 0.5013, 0.8338, 0.0544], ["Si", 0.5003, 0.3331, 0.0545], ["Si", 0.6672, 0.6676, 0.0548], ["Si", 0.8336, 0.0001, 0.0545], ["Si", 0.6673, 0.1665, 0.0548], ["Si", 0.8336, 0.5, 0.0545], ["Si", 0.9997, 0.8338, 0.055], ["Si", 0.0002, 0.3326, 0.055], ["C", 0.1667, 0.5, 0.0685], ["C", 0.3333, 0.8333, 0.0685], ["C", 0.1667, 1.0, 0.0685], ["C", 0.3333, 0.3333, 0.0685], ["C", 0.5, 0.6667, 0.0685], ["C", 0.5, 0.1667, 0.0685], ["C", 0.6667, 0.5, 0.0685], ["C", 0.8333, 0.8333, 0.0685], ["C", 0.6667, 1.0, 0.0685], ["C", 0.8333, 0.3333, 0.0685], ["C", 0.0, 0.6667, 0.0685], ["C", 0.0, 0.1667, 0.0685], ["Si", 0.1667, 0.5, 0.1098], ["Si", 0.3333, 0.8333, 0.1098], ["Si", 0.1667, 1.0, 0.1098], ["Si", 0.3333, 0.3333, 0.1098], ["Si", 0.5, 0.6667, 0.1098], ["Si", 0.5, 0.1667, 0.1098], ["Si", 0.6667, 0.5, 0.1098], ["Si", 0.8333, 0.8333, 0.1098], ["Si", 0.6667, 1.0, 0.1098], ["Si", 0.8333, 0.3333, 0.1098], ["Si", 0.0, 0.6667, 0.1098], ["Si", 0.0, 0.1667, 0.1098], ["C", 0.1667, 0.6667, 0.1235], ["C", 0.3333, 0.0, 0.1235], ["C", 0.1667, 0.1667, 0.1235], ["C", 0.3333, 0.5, 0.1235], ["C", 0.5, 0.8333, 0.1235], ["C", 0.5, 0.3333, 0.1235], ["C", 0.6667, 0.6667, 0.1235], ["C", 0.8333, 0.0, 0.1235], ["C", 0.6667, 0.1667, 0.1235], ["C", 0.8333, 0.5, 0.1235], ["C", 0.0, 0.8333, 0.1235], ["C", 0.0, 0.3333, 0.1235], ["Si", 0.1667, 0.6667, 0.1646], ["Si", 0.3333, 0.0, 0.1646], ["Si", 0.1667, 0.1667, 0.1646], ["Si", 0.3333, 0.5, 0.1646], ["Si", 0.5, 0.8333, 0.1646], ["Si", 0.5, 0.3333, 0.1646], ["Si", 0.6667, 0.6667, 0.1646], ["Si", 0.8333, 0.0, 0.1646], ["Si", 0.6667, 0.1667, 0.1646], ["Si", 0.8333, 0.5, 0.1646], ["Si", 0.0, 0.8333, 0.1646], ["Si", 0.0, 0.3333, 0.1646], ["C", 1.0, 0.5, 0.1782], ["C", 0.1667, 0.8333, 0.1782], ["C", 0.0, 0.0, 0.1782], ["C", 0.1667, 0.3333, 0.1782], ["C", 0.3333, 0.6667, 0.1782], ["C", 0.3333, 0.1667, 0.1782], ["C", 0.5, 0.5, 0.1782], ["C", 0.6667, 0.8333, 0.1782], ["C", 0.5, 1.0, 0.1782], ["C", 0.6667, 0.3333, 0.1782], ["C", 0.8333, 0.6667, 0.1782], ["C", 0.8333, 0.1667, 0.1782], ["Si", 1.0, 0.5, 0.2195], ["Si", 0.1667, 0.8333, 0.2195], ["Si", 0.0, 0.0, 0.2195], ["Si", 0.1667, 0.3333, 0.2195], ["Si", 0.3333, 0.6667, 0.2195], ["Si", 0.3333, 0.1667, 0.2195], ["Si", 0.5, 0.5, 0.2195], ["Si", 0.6667, 0.8333, 0.2195], ["Si", 0.5, 1.0, 0.2195], ["Si", 0.6667, 0.3333, 0.2195], ["Si", 0.8333, 0.6667, 0.2195], ["Si", 0.8333, 0.1667, 0.2195], ["C", 0.1667, 0.6667, 0.2333], ["C", 0.3333, 0.0, 0.2333], ["C", 0.1667, 0.1667, 0.2333], ["C", 0.3333, 0.5, 0.2333], ["C", 0.5, 0.8333, 0.2333], ["C", 0.5, 0.3333, 0.2333], ["C", 0.6667, 0.6667, 0.2333], ["C", 0.8333, 0.0, 0.2333], ["C", 0.6667, 0.1667, 0.2333], ["C", 0.8333, 0.5, 0.2333], ["C", 0.0, 0.8333, 0.2333], ["C", 0.0, 0.3333, 0.2333], ["H", 0.1667, 0.6667, 0.2566], ["H", 0.3333, 0.0, 0.2566], ["H", 0.1667, 0.1667, 0.2566], ["H", 0.3333, 0.5, 0.2566], ["H", 0.5, 0.8333, 0.2566], ["H", 0.5, 0.3333, 0.2566], ["H", 0.6667, 0.6667, 0.2566], ["H", 0.8333, 0.0, 0.2566], ["H", 0.6667, 0.1667, 0.2566], ["H", 0.8333, 0.5, 0.2566], ["H", 0.0, 0.8333, 0.2566], ["H", 0.0, 0.3333, 0.2566], ["O", 0.6604, 0.5822, 0.809], ["O", 0.0507, 0.9044, 0.8681], ["O", 0.1815, 0.4902, 0.9156], ["O", 0.4335, 0.0594, 0.7074], ["Ti", 0.6257, 0.1626, 0.939], ["O", 0.833, 0.6795, 0.9641], ["Ta", 0.6175, 0.1365, 0.7222], ["Ti", 0.4981, 0.556, 0.8342], ["O", 0.6695, 0.8502, 0.6329], ["O", 0.0241, 0.8458, 0.7241], ["O", 0.1938, 0.7517, 0.8537], ["Ta", 0.5897, 0.7754, 0.7263], ["O", 0.0068, 0.515, 0.633], ["O", 0.6162, 0.8045, 0.8091], ["O", 0.6821, 0.3478, 0.873], ["O", 0.8034, 0.6253, 0.7555], ["Ta", 0.2714, 0.5271, 0.7726], ["O", 0.1525, 0.9785, 0.9202], ["O", 0.9498, 0.2774, 0.7335], ["Ti", 0.9246, 0.3763, 0.7619], ["O", 0.3249, 0.2541, 0.9051], ["Ta", 0.8468, 0.7995, 0.8688], ["O", 0.526, 0.3624, 0.6916], ["O", 0.1425, 0.8141, 0.966], ["O", 0.8699, 0.3611, 0.9149], ["O", 0.8518, 0.8796, 0.8303], ["Ta", 0.824, 0.9924, 0.9279], ["O", 0.2627, 0.1423, 0.7289], ["O", 0.7008, 0.1286, 0.6887], ["O", 0.8489, 0.1748, 0.963], ["Ta", 0.1643, 0.6533, 0.6565], ["O", 0.684, 0.036, 0.92], ["O", 0.9771, 0.8149, 0.7908], ["O", 0.2593, 0.3283, 0.686], ["Ti", 0.0894, 0.335, 0.7026], ["O", 0.8054, 0.6384, 0.6337], ["O", 0.52, 0.3784, 0.7492], ["O", 0.7375, 0.3418, 0.7319], ["O", 0.6952, 0.8436, 0.9617], ["Ta", 0.3773, 0.3362, 0.7207], ["O", 0.1579, 0.8044, 0.6335], ["O", 0.5909, 0.9641, 0.7423], ["O", 0.3215, 0.1726, 0.9639], ["O", 0.4027, 0.7092, 0.7468], ["O", 0.7799, 0.5675, 0.6909], ["Ta", 0.1917, 0.8662, 0.8847], ["Ta", 0.0173, 0.7427, 0.7568], ["O", 0.773, 0.3034, 0.789], ["Ta", 0.1452, 0.1707, 0.6555], ["O", 0.7198, 0.0991, 0.8278], ["Ta", 0.0123, 0.3508, 0.9368], ["Ti", 0.6526, 0.6407, 0.9384], ["O", 0.4529, 0.9387, 0.8076], ["O", 0.9967, 0.1749, 0.6808], ["O", 0.1589, 0.3189, 0.9632], ["O", 0.0191, 0.7004, 0.9115], ["Ti", 0.2063, 0.167, 0.9338], ["O", 0.5068, 0.0155, 0.9642], ["Ta", 0.5985, 0.1557, 0.8055], ["Ta", 0.4732, 0.2494, 0.8746], ["O", 0.0809, 0.4006, 0.7846], ["Ti", 0.3439, 0.7586, 0.8327], ["O", 0.5082, 0.212, 0.8324], ["Ta", 0.2214, 0.9548, 0.7077], ["Ta", 0.6577, 0.4846, 0.657], ["O", 0.1684, 0.0234, 0.6771], ["Ti", 0.4075, 0.884, 0.7677], ["O", 0.2524, 0.4129, 0.7373], ["O", 0.0043, 0.0179, 0.6316], ["O", 0.8342, 0.8135, 0.9162], ["O", 0.519, 0.9947, 0.6347], ["O", 0.0265, 0.5712, 0.7523], ["O", 0.3873, 0.4936, 0.7957], ["O", 0.8122, 0.1437, 0.6329], ["O", 0.6658, 0.3429, 0.6341], ["O", 0.2126, 0.7886, 0.6891], ["O", 0.8045, 0.9646, 0.8805], ["Ti", 0.0115, 0.8112, 0.9405], ["O", 0.5264, 0.1889, 0.9125], ["O", 0.3401, 0.0445, 0.8721], ["O", 0.3165, 0.8132, 0.9098], ["O", 0.5004, 0.8714, 0.8592], ["O", 0.5535, 0.5889, 0.7189], ["O", 0.7348, 0.8264, 0.756], ["O", 0.6258, 0.8577, 0.6903], ["O", 0.115, 0.497, 0.685], ["Ti", 0.8093, 0.4899, 0.895], ["O", 0.6341, 0.7009, 0.8601], ["O", 0.6827, 0.519, 0.9161], ["O", 0.2809, 0.6981, 0.7926], ["O", 0.0045, 0.1681, 0.9198], ["O", 0.3112, 0.1826, 0.6329], ["O", 0.0154, 0.4814, 0.9653], ["O", 0.676, 0.3182, 0.9643], ["O", 0.1583, 0.324, 0.6313], ["O", 0.8486, 0.6246, 0.8664], ["O", 0.5074, 0.1036, 0.7676], ["Ta", 0.6791, 0.9224, 0.8443], ["O", 0.3164, 0.664, 0.6341], ["O", 0.3362, 0.6742, 0.9646], ["Ti", 0.6871, 0.4884, 0.7263], ["Ti", 0.6697, 0.9974, 0.6547], ["O", 0.3539, 0.6026, 0.8429], ["O", 0.9944, 0.9912, 0.9622], ["O", 0.4511, 0.4006, 0.857], ["O", 0.515, 0.5019, 0.6348], ["Ta", 0.7704, 0.7594, 0.7923], ["Ta", 0.345, 0.6701, 0.9246], ["O", 0.522, 0.5207, 0.9648], ["O", 0.52, 0.6782, 0.9172], ["O", 0.2397, 0.8672, 0.7526]]}, "definitions": "The barrier for holes is the channel's valence edge less the insulator's, and that for electrons is the insulator's conduction edge less the channel's. By our own rule, the glass's valence edge passes over one filled level for every 20 anions, which in oxides usually puts it 0.2 to 0.7 eV under the highest, and with nitrogen can put it further. Its conduction edge passes over up to as many empty levels that are spread over fewer than ten atoms.", "notes_on_the_results": {"known_limit": "Against 12 measured cases on GaN and SiC, ten of this method's conduction edges were within about 0.8 eV, as often high as low. MgO's was about 3 eV too low, and that of an oxide of Al and Ti 1.5 eV too high. So a change in the barrier for electrons between insulators was no better than predicting none. "}, "run_times": ["r²SCAN and HSE06 on the channel's crystal (8 atoms): 8 s on 16 vCPUs (Intel Xeon).", "melt, quench and vibrations of the glass with PET-MAD, 6 runs (99 atoms): 1,526 to 2,087 s each on 4 vCPUs (AMD EPYC).", "r²SCAN relaxation of the glass in the DFT code, 6 runs (99 atoms): 142 to 1,364 s each on 16 vCPUs (AMD EPYC, Intel Xeon).", "levels of the glass in the DFT code, once with HSE06 and twice with dielectric-dependent PBE0, 6 runs (99 atoms): 264 to 452 s each on 16 vCPUs (AMD EPYC, Intel Xeon).", "melt and quench of the insulator on the channel with PET-MAD, 10 runs (279 atoms): 849 to 2,182 s each on 16 vCPUs (AMD EPYC, Intel Xeon).", "r²SCAN relaxation of the stack in the DFT code, 10 runs (375 atoms): 175 to 497 s each on 16 vCPUs (AMD EPYC, Intel Xeon)."]}